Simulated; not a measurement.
{"formula": "MgTe", "space_group": "R-3m", "property": "orbital make-up of the electronic states", "method": {"name": "r²SCAN+rVV10, with Löwdin's projections of the states", "program": "our DFT code", "known_error": "In our tests on 61 crystals, our DFT code and VASP agreed within 0.05 eV on a centre and 1 point on a share nine times in ten, but another choice of orbitals often changes a share by 10 to 60% of itself, and typically moves a centre by 0.1 eV, or by 0.3 for an early metal's d and 0.7 for a metal's p."}, "notes": ["Our DFT code projects the states on free atoms' orbitals, made orthogonal by Löwdin's method, and our own script averages over energy, so counts and shares are approximate.", "A shell's centre is the mean energy of the middle 80% of its filled states, over all its element's atoms, and its marks are the means around their 10% and 90% points. Its count includes its share of the bonds, so a formally empty shell has one too.", "Energies are from the valence-band top, and states are counted down to −17 eV. A shell may have gaps between its marks, so its centre is a mean and needn't be a level. Weight in a distant band can pull a mark far out, and the centre too.", "The shares of the highest filled and the lowest empty state are means over any states that are degenerate with them. Those within 0.3 eV can differ, since a flatter band nearby can outweigh that state.", "These states are calculated without spin–orbit coupling, which would split Te 5p.", "The remaining notes are on the crystal's structure and ground state.", "The gap in r²SCAN+rVV10 is typically 20 to 30% too narrow, by our tests."], "caution": "Some of these results are doubtful; see the notes after them.", "values": {"filled_shells": {"Te 5s": {"electrons_per_atom": 1.9, "centre_eV": -10.11, "lower_mark_eV": -10.5, "upper_mark_eV": -8.8}, "Te 5p": {"electrons_per_atom": 5.3, "centre_eV": -1.61, "lower_mark_eV": -3.1, "upper_mark_eV": -0.5}}, "shares_within_0.3_eV_of_the_valence_band_top_percent": {"Te 5p": 97, "Te 5s": 1, "the rest": 3}, "shares_within_0.3_eV_of_the_conduction_band_bottom_percent": {"Te 5p": 3, "Te 5s": 1, "the rest": 96}, "shares_of_the_highest_filled_state_percent": {"Te 5p": 98, "the rest": 2}, "shares_of_the_lowest_empty_state_percent": {"Te 5s": 23, "Te 5p": 12, "the rest": 65}}, "structure": {"cell": {"a": 4.628, "c": 23.667}, "sites": [["Mg", "6c", 0, 0, 0.2113], ["Te", "6c", 0, 0, 0.0892]], "relaxed_in": "r²SCAN+rVV10", "starting_structure": "a calculated one from the Alexandria database"}, "ground_state": {"method": "r²SCAN+rVV10", "program": "our DFT code", "energy_above_hull_meV_per_atom": 93, "magnetic_order": "none"}, "notes_on_the_results": {"notes": ["The rest of the states lies in shells that aren't named, such as most elements' outer s, or in no orbital, as between the atoms. At the conduction-band bottom it is so large that the named shells are a poor description. Most metals' empty p shells aren't projected on, so their neighbours' counts and shares take in part of that weight.", "The remaining notes are on the crystal's structure and ground state.", "The crystal lies 93 meV per atom above another structure of this formula, a measured one (COD 1538744) in space group P6_3mc."]}, "run_times": {"this_property": ["Our DFT code, r²SCAN+rVV10 single point with density of states (4 atoms, 7×7×7 k-mesh, 14×14×14 k-mesh for the density of states): 9 s on 16 vCPUs (AMD EPYC)."]}}